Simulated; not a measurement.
{"material": "amorphous Si₆₉Ti₁₃B₁₁Al₇ oxide", "family": "silicate glasses and oxynitrides", "design": {"base": "Si", "second": "Al", "second_percent": 7, "third": "Ti", "third_percent": 13, "fourth": "B", "fourth_percent": 11, "nitrogen": 0}, "nominal_atomic_percent": {"Al": 2.41, "B": 3.78, "O": 65.64, "Si": 23.71, "Ti": 4.47}, "method": "One cell of this glass, which learned potentials quenched from the melt and DFT then relaxed. One cell's values scatter about the glass's. Springs kept the hot anions from pairing. So fast a quench leaves more disorder than a real glass has, and the composition may really crystallise or unmix. VASP then calculated the cells in r²SCAN+rVV10 at one k-point, without spin. A cell counts as relaxed if no force is over 0.15 eV/Å. A learned potential proposes how the ions follow a strain or a field, and directions in which it slides are pinned. That can leave one cell's modulus a fifth too high. The moduli are Voigt's averages, an upper bound. Neighbours are counted within 1.32 times the cation's usual distance to its three nearest anions, and their means are over the cations. The mean bond length averages each kind of bond's median. The formation energy is from the elements' crystals and molecules, whose runs had their own cutoff and k-meshes, with no correction. The electrons' responses are plain r²SCAN's. The spectrum is of independent electrons on a finer mesh, with the empty bands raised by HSE06's shift. Tauc's line is fitted where α is 30,000 to 100,000 per cm, and no gap is given where it ends well below the cells' lowest transitions. The index is at 633 nm, from ε∞ in a finite field, with that spectrum's dispersion.", "check_against_measurements": {"summary": "Against measurements on dense films and bulk glasses of oxides and oxynitrides, this method's mean error, and its root-mean-square error in a change, were: density 1% low and 5% (45 cases); Young's modulus 18% low and 21% (29 cases); index 1% high and 3% (34 cases); dielectric constant κ 3% low and 37% (76 cases); Tauc gap 13% low and 23% (31 cases, and 1 with no value). Over amorphous materials of all sorts, they were 1% high and 2% for 50 bond lengths, and 1% high and 13% for 53 coordination numbers. No formation energy or thermal conductivity was compared.", "properties": {"density": {"bar": "met", "least_change_taken_as_resolved": "12%"}, "Young's modulus": {"bar": "missed, with an error in a change of 21% (23% among films), against a bar of 11% and 64% for predicting no change", "least_change_taken_as_resolved": "26%"}, "refractive index": {"bar": "missed, with an error in a change of 4.1% among films, against a bar of 3.5% and 19% for predicting no change", "least_change_taken_as_resolved": "7%"}, "dielectric constant κ": {"bar": "missed, with an error in a change of 37% (45% among films), against a bar of 15% and 90% for predicting no change", "least_change_taken_as_resolved": "57%"}, "Tauc gap": {"bar": "missed, with an error in a change of 23%, against a bar of 9% and 39% for predicting no change", "least_change_taken_as_resolved": "26%"}, "mean bond length": {"bar": "missed, with an error in a change of 2.7% among films, against a bar of 2% and 22% for predicting no change", "least_change_taken_as_resolved": "4%"}, "mean coordination number": {"bar": "missed, with an error in a change of 13% (15% among films), against a bar of 10% and 69% for predicting no change", "least_change_taken_as_resolved": "17%"}}}, "atoms_in_the_cell": {"Al": 2, "B": 4, "O": 65, "Si": 24, "Ti": 4}, "density_g_per_cm3": 2.458, "youngs_modulus_gpa": 67.845, "mean_coordination": 4.059, "mean_bond_length_angstrom": 1.645, "formation_energy_ev_per_atom": -2.942, "static_dielectric_constant": 5.12, "refractive_index": 1.582, "tauc_gap_ev": 4.874, "bulk_modulus_gpa": 37.517, "shear_modulus_gpa": 28.301, "electronic_dielectric_constant": 2.454, "hse06_gap_between_levels_at_gamma_ev": 4.109, "failures": [], "structure_from_the_learned_potential": {"cubic_cell_side_angstrom": 11.149, "positions_angstrom": {"Al": [[7.979, 1.796, 2.525], [8.379, 6.709, 4.167]], "B": [[6.909, 3.995, 6.001], [5.613, 2.823, 9.033], [5.5, 1.091, 2.075], [6.598, 10.125, 7.556]], "O": [[10.599, 9.341, 7.06], [5.751, 4.151, 9.339], [2.91, 7.457, 10.637], [9.552, 5.4, 3.531], [6.93, 9.451, 2.654], [3.239, 6.657, 2.025], [9.303, 5.606, 7.768], [6.781, 7.49, 4.334], [6.214, 1.864, 9.785], [1.155, 9.113, 0.403], [0.11, 4.633, 1.419], [5.203, 9.899, 4.528], [7.506, 2.827, 6.437], [5.0, 6.673, 8.833], [0.842, 3.238, 10.691], [4.898, 5.794, 0.118], [0.757, 0.373, 10.858], [7.659, 5.139, 5.697], [2.734, 6.963, 4.606], [9.369, 0.906, 6.297], [0.53, 6.631, 0.184], [6.1, 0.041, 6.898], [2.646, 3.932, 8.854], [0.701, 7.04, 2.843], [7.684, 10.936, 10.321], [5.557, 4.056, 5.928], [4.375, 1.846, 2.167], [2.994, 3.439, 6.33], [10.185, 9.993, 4.34], [8.198, 3.262, 3.401], [2.373, 5.007, 0.137], [7.257, 6.146, 10.033], [7.84, 1.949, 0.8], [1.417, 1.666, 8.754], [1.934, 8.381, 6.683], [2.692, 5.915, 7.077], [9.358, 9.822, 1.643], [5.799, 9.165, 8.1], [4.898, 2.443, 7.93], [5.775, 0.463, 0.883], [7.603, 10.048, 5.081], [9.303, 0.865, 3.047], [0.784, 7.973, 9.063], [7.059, 7.047, 7.352], [7.991, 10.009, 7.661], [1.465, 10.323, 8.441], [9.809, 3.478, 5.517], [1.912, 2.518, 1.949], [0.596, 4.425, 7.25], [0.464, 10.83, 2.297], [9.029, 8.26, 9.719], [10.877, 5.067, 9.645], [2.757, 0.06, 1.252], [10.217, 0.051, 9.045], [6.404, 1.081, 3.15], [9.686, 3.041, 8.033], [8.934, 7.606, 2.725], [1.924, 4.777, 3.327], [4.66, 1.625, 5.387], [3.223, 2.14, 10.806], [9.105, 7.224, 5.669], [9.251, 6.329, 0.513], [10.96, 3.122, 3.364], [7.462, 8.164, 0.555], [4.513, 7.627, 6.444]], "Si": [[0.661, 0.327, 9.244], [1.284, 10.624, 0.935], [8.28, 7.186, 10.693], [2.959, 7.225, 6.187], [5.723, 5.663, 9.878], [5.578, 7.61, 7.66], [4.509, 2.876, 6.415], [2.072, 2.735, 9.802], [10.11, 10.681, 2.846], [9.127, 2.492, 6.599], [1.023, 3.708, 2.515], [3.07, 1.657, 1.214], [0.721, 4.883, 10.969], [8.143, 8.783, 1.861], [9.6, 3.777, 3.947], [10.426, 4.511, 8.202], [6.591, 9.065, 4.189], [0.882, 8.967, 7.758], [1.332, 7.841, 10.584], [2.205, 4.416, 7.365], [3.38, 6.233, 0.458], [8.326, 6.3, 6.717], [2.161, 6.391, 3.216], [6.905, 1.061, 11.004]], "Ti": [[10.39, 6.381, 1.936], [8.852, 10.052, 9.307], [9.375, 10.234, 5.939], [5.883, 0.327, 5.113]]}}, "structure_relaxed_by_dft": {"cubic_cell_side_angstrom": 11.06, "positions_angstrom": {"Al": [[7.965, 1.755, 2.473], [8.239, 6.606, 4.154]], "B": [[6.822, 4.019, 5.928], [5.588, 2.703, 8.932], [5.507, 1.06, 2.04], [6.446, 10.038, 7.564]], "O": [[10.394, 9.279, 7.126], [5.774, 4.001, 9.327], [2.948, 7.365, 10.499], [9.512, 5.36, 3.555], [6.864, 9.366, 2.585], [3.262, 6.678, 1.997], [9.196, 5.575, 7.706], [6.633, 7.39, 4.264], [6.189, 1.676, 9.598], [1.226, 9.058, 0.357], [0.11, 4.597, 1.452], [5.066, 9.816, 4.394], [7.398, 2.851, 6.39], [4.949, 6.496, 8.751], [0.849, 3.211, 10.613], [4.918, 5.691, 0.15], [0.766, 0.416, 10.816], [7.589, 5.163, 5.609], [2.758, 7.016, 4.545], [9.196, 0.873, 6.241], [0.557, 6.589, 0.199], [5.9, 11.037, 6.839], [2.643, 3.991, 8.786], [0.705, 7.047, 2.819], [7.676, 10.724, 10.245], [5.471, 4.09, 5.859], [4.429, 1.884, 2.124], [2.923, 3.446, 6.258], [10.061, 9.857, 4.333], [8.171, 3.224, 3.347], [2.374, 4.951, 0.196], [7.244, 6.041, 9.901], [7.788, 1.889, 0.748], [1.457, 1.688, 8.674], [1.831, 8.401, 6.565], [2.606, 5.942, 6.988], [9.34, 9.676, 1.626], [5.705, 9.089, 8.219], [4.826, 2.424, 7.829], [5.74, 0.394, 0.857], [7.446, 9.939, 5.028], [9.303, 0.84, 2.98], [0.806, 7.872, 8.966], [6.97, 7.057, 7.297], [7.846, 9.938, 7.594], [1.427, 10.257, 8.41], [9.716, 3.435, 5.509], [1.953, 2.518, 1.945], [0.551, 4.398, 7.214], [0.546, 10.658, 2.334], [9.027, 8.145, 9.588], [10.749, 5.026, 9.612], [2.813, 0.078, 1.238], [10.122, 0.153, 8.984], [6.406, 1.03, 3.117], [9.552, 3.002, 8.016], [8.81, 7.496, 2.71], [1.957, 4.799, 3.317], [4.6, 1.651, 5.279], [3.267, 2.17, 10.701], [8.984, 7.262, 5.615], [9.203, 6.257, 0.516], [10.944, 3.09, 3.405], [7.415, 8.075, 0.49], [4.433, 7.681, 6.457]], "Si": [[0.657, 0.385, 9.199], [1.339, 10.546, 0.942], [8.257, 7.09, 10.565], [2.9, 7.263, 6.127], [5.715, 5.526, 9.806], [5.485, 7.565, 7.677], [4.437, 2.884, 6.327], [2.101, 2.766, 9.718], [10.081, 10.54, 2.834], [9.003, 2.459, 6.573], [1.068, 3.7, 2.531], [3.113, 1.679, 1.195], [0.714, 4.85, 10.914], [8.077, 8.683, 1.812], [9.56, 3.735, 3.936], [10.298, 4.471, 8.172], [6.455, 8.963, 4.099], [0.826, 8.921, 7.712], [1.373, 7.767, 10.48], [2.16, 4.438, 7.297], [3.405, 6.174, 0.457], [8.241, 6.32, 6.677], [2.177, 6.418, 3.178], [6.877, 0.957, 10.874]], "Ti": [[10.302, 6.346, 1.962], [8.846, 9.935, 9.158], [9.199, 10.106, 5.896], [5.761, 0.294, 5.052]]}}, "run_times": ["melt and quench on the learned potential PET-MAD-S 1.6 (with VASP's single points, to correct its pressure), 6 runs (99 to 102 atoms): 5,229 to 5,817 s each on 4 vCPUs (AMD EPYC, Intel Xeon).", "r²SCAN+rVV10 relaxation in VASP, 6 runs (99 to 102 atoms): 313 to 953 s each on 16 vCPUs (AMD EPYC, Intel Xeon).", "r²SCAN response to a field in VASP, 4 runs (99 to 102 atoms): 875 to 2,867 s each on 16 vCPUs (AMD EPYC, Intel Xeon).", "r²SCAN response to a field in VASP (again, by damped steps, as the Born charges had missed their sum rule), 4 runs (99 to 102 atoms): 1,701 to 2,914 s each on 16 vCPUs (AMD EPYC).", "r²SCAN+rVV10 force constants in VASP, 4 runs (99 to 102 atoms): 495 to 855 s each on 16 vCPUs (AMD EPYC, Intel Xeon).", "r²SCAN+rVV10 elastic constants in VASP, 6 runs (99 to 102 atoms): 718 to 1,594 s each on 16 vCPUs (AMD EPYC, Intel Xeon).", "HSE06 levels in VASP, 4 runs (99 to 102 atoms): 131 to 177 s each on 16 vCPUs (AMD EPYC, Intel Xeon).", "r²SCAN optical spectrum in VASP, 4 runs (99 to 102 atoms): 493 to 611 s each on 16 vCPUs (AMD EPYC, Intel Xeon)."]}